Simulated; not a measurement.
{"formula": "Sc2Bi", "space_group": "P4/nmm", "property": "relaxed structure and formation energy", "method": {"name": "r²SCAN", "program": "dft", "known_error": "On compounds other than oxides and halides in our tests, it missed measured formation enthalpies by 0.06 eV per atom and volumes by 1.6% on average. Its competing phases and elements may have used one too. Put on one zero, their energies agreed within 0.13 meV per atom in nine of ten, but about one magnetic run in fifty ended in another state."}, "notes": ["A learned potential took the relaxation's first steps, and DFT finished it. No distortion of lower symmetry was looked for, except any that an order of spins or orbitals brings, so the crystal may be unstable against one.", "The values with spin–orbit coupling rest on a further run, with no atom moved and the spins started along c. All the others leave it out. In our tests on four compounds of Pb, formation energies lay 0.12 eV per atom below measured enthalpies on average without the coupling, and 0.03 below with it.", "The hull is built from a list of measured and predicted phases of these elements, in the same method. Most of those were relaxed by a learned potential and then loosely by DFT, which in a few left the potential's cell as it was.", "In our tests the cohesive energies of 22 transition metals missed by 0.4 eV per atom on average, and a compound carries its elements' errors in proportion.", "Without spin–orbit coupling, which lowers free atoms of Tl, Pb, Bi and Po, the cohesive energy is too high.", "The states at the Fermi level are averaged over about 0.1 eV.", "A label such as Sc1 counts that element's sites, in the structure's order.", "Our list of phases has no other structure of this formula, so none was compared.", "r²SCAN can give a metal moments that are too large, or that the real one lacks, and can choose the wrong order."], "caution": "Some of these results are doubtful; see the notes after them.", "structure": {"origin_choice": 2, "cell": {"a": 4.296, "c": 7.986}, "sites": [["Sc", "2a", 0.75, 0.25, 0], ["Sc", "2c", 0.25, 0.25, 0.3389], ["Bi", "2c", 0.25, 0.25, 0.7158]], "relaxed_in": "r²SCAN", "before_relaxation": {"source": "a calculated one from the Open Quantum Materials Database", "space_group": "P4/nmm", "origin_choice": 2, "cell": {"a": 4.3, "c": 7.983}, "sites": [["Sc", "2a", 0.75, 0.25, 0], ["Sc", "2c", 0.25, 0.25, 0.3374], ["Bi", "2c", 0.25, 0.25, 0.7153]]}}, "values": {"formation_energy_eV_per_atom": -0.66, "energy_above_hull_meV_per_atom": 0, "cohesive_energy_eV_per_atom": 4.11, "band_gap_eV": 0.0, "states_at_fermi_level_per_eV_per_atom": 0.64, "unenhanced_sommerfeld_coefficient_mJ_per_K2_per_mol_of_atoms": 1.5, "density_g_per_cm3": 6.74, "volume_Å3_per_atom": 24.56, "magnetic_order": "ferromagnetic", "kind_of_order_is_decided_in_this_method": false, "net_moment_μB_per_formula_unit": 0.47, "formation_energy_with_spin_orbit_eV_per_atom": -0.628, "band_gap_with_spin_orbit_eV": 0.0, "states_at_fermi_level_with_spin_orbit_per_eV_per_atom": 0.64, "dimensions_of_bonding": 3, "is_polar": false, "nearest_neighbours_Å": {"Sc–Bi": 3.01, "Sc–Sc": 3.04}, "neighbours": {"Sc1": "8 Sc (4 at 3.04 and 4 at 3.46 Å) and 4 Bi at 3.13 Å [cuboctahedron]", "Sc2": "5 Bi (1 at 3.01 and 4 at 3.07 Å) and 4 Sc at 3.46 Å", "Bi": "9 Sc (1 at 3.01, 4 at 3.07 and 4 at 3.13 Å)"}, "lowest_mixture_of_other_formulas": [{"formula": "Sc5Bi3", "space_group": "Pnma", "share_of_atoms": 0.889, "formation_energy_eV_per_atom": -0.711, "structure_is_from": "the Materials Project"}, {"formula": "Sc", "share_of_atoms": 0.111}], "energy_above_that_mixture_meV_per_atom": -28}, "notes_on_the_results": {"notes": ["The formation energy is relative to hcp Sc (ferromagnetic in r²SCAN, unlike the real metal; the moments lower it by about 40 meV per atom) and rhombohedral Bi.", "The relaxed crystal is itself among the listed phases, one built by analogy with a form of Sc₂Sb.", "The magnetic order is undecided, since the lowest states are too close to rank with confidence."]}, "run_times": {"relaxation_and_ground_state": ["The learned potential PET-MAD, first guess at the structure, which DFT may not use (6 atoms): 15 s on 4 vCPUs (AMD EPYC).", "r²SCAN single point, 8 runs: from 7 s (6 atoms, 294 k-points, light settings) to 25 s (6 atoms, 576 k-points, spin-polarised) on 4 vCPUs (AMD EPYC), summing to 1.9 min.", "r²SCAN single point, 4 runs (spin-polarised): from 12 s (12 atoms, 288 k-points) to 36 s (24 atoms, 96 k-points, light settings) on 16 vCPUs (AMD EPYC), summing to 81 s.", "r²SCAN relaxation (6 atoms, 294 k-points, spin-polarised, 4 steps): 11 s on 16 vCPUs (AMD EPYC).", "r²SCAN single point, 2 runs (spin-polarised, light settings): 37 s (12 atoms, 196 k-points) and 52 s (6 atoms, 294 k-points) on 4 vCPUs (AMD EPYC).", "r²SCAN single point, 2 runs (12 atoms, spin-polarised, light settings): 19 s (147 k-points) and 21 s (150 k-points) on 16 vCPUs (AMD EPYC).", "r²SCAN single point with band energies (6 atoms, 576 k-points, bands at 160 k-points, spin-polarised): 17 s on 16 vCPUs (AMD EPYC).", "r²SCAN single point with density of states (6 atoms, 128 k-points, 1,024-point k-mesh for the density of states, spin-polarised): 20 s on 4 vCPUs (AMD EPYC).", "r²SCAN+SOC single point with density of states (6 atoms, 128 k-points, 1,024-point k-mesh for the density of states): 54 s on 16 vCPUs (AMD EPYC).", "Together these used 70 vCPU-minutes."]}}